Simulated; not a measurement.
{"material": "P6₃/mmc Mg(0001) on Pm-3n V₃Sb(100)", "family": "joints between two conductors", "design": {"substrate": "V3Sb", "film": "Mg", "fit": 1}, "method": "One abrupt interface between two stoichiometric slabs in vacuum, at 0 K, with the film strained to the substrate. Indices are on the axes of each space group's standard setting. Each crystal was relaxed beforehand in r²SCAN+rVV10 in VASP. The learned potential PET-MAD ranked its faces and endings, and with D3 chose the arrangement, and but for magnetic metals and some other magnets set the film's thinning and inner displacements and each slab's far face, which DFT holds as they are. r²SCAN+rVV10 in our DFT code (PAW, 480 eV, dipole correction) relaxed up to 6 Å on each side of the interface, and the same atoms of each slab alone, for up to three pairs of endings. The values are those of the pair with the highest work of separation less the cost of its two cuts, which is the potential's less what the bare slabs gain in DFT.", "check_against_measurements": {"summary": "The works were compared with published values for 30 pairs. The 6 pairs of solid elements, whose values rest on estimated surface energies, were 0.27 J/m² off (root mean square), but the 24 of a metal on a carbide, nitride or boride, mostly measured as liquid drops and then raised by 28% (the median by which the solid metals' calculated surface energies exceed their liquids' measured surface tensions), were 1.3 J/m² too high on average, and their differences hardly beat predicting none (1.15 against 1.26 J/m²). The work functions of 41 faces, nearly all of elements, were 0.31 eV off, and 0.11 eV too low on average. Works between other compounds, and the distance, are unchecked. About a fifth of the library was added after this comparison: most of its magnets, ordered alloys and semimetals, every crystal of over 24 atoms, and those with Pr, Nd or a noble gas.", "properties": {"work of separation": {"bar": "missed, with an error in a change of 1.18 J/m², against a bar of 0.45 and 1.44 for predicting no change", "least_change_taken_as_resolved": "1.45 J/m²"}, "contact potential": {"bar": "missed, with an error in a change of 0.41 eV, against a bar of 0.30 and 0.82 for predicting no change", "least_change_taken_as_resolved": "0.45 eV"}}}, "warnings": ["Nothing tests how far the two crystals would react in time, or whether this interface could be grown. Other faces, endings or oxygen contents can give very different values."], "substrate": {"formula": "V3Sb", "space_group": "Pm-3n", "lattice_lengths_A": [4.899, 4.899, 4.899], "face": "(100)", "cells_in_the_ending": 1, "outer_planes_before_relaxing": "V, V₂Sb at 1.2 Å, V at 2.4 Å", "on_the_relaxed_bare_face": "each element's outermost atom lies at a depth of 0.0 Å for V and 0.9 Å for Sb", "bare_work_function_eV": 3.56}, "film": {"formula": "Mg", "space_group": "P6_3/mmc", "lattice_lengths_A": [3.142, 3.142, 5.236], "face": "(0001)", "cells_in_the_ending": 1, "outer_planes_before_relaxing": "Mg, Mg at 2.6 Å", "note": "The lattice lengths are the unstrained crystal's, and the bare levels the strained film's.", "bare_work_function_eV": 3.85}, "fit": "17 cells of Mg(0001) on 6 of V₃Sb(100), with [7-5-20] along [012], in 144.0 Å² and 205 atoms; the film is strained by +2.6% and −3.5% in the plane and +0.2% along its normal", "values": {"work_of_separation_J_per_m2": 1.78, "shortest_distance_across_A": 2.61, "contact_potential_eV": 0.28}, "standard_errors": {"work_of_separation_J_per_m2": 0.03, "contact_potential_eV": 0.26, "shortest_distance_across_A": 0.08}, "definitions": {"work_of_separation_J_per_m2": "The energy to part the interface into two relaxed slabs, with the film still strained.", "shortest_distance_across_A": "The shortest distance between an atom of the substrate and one of the film.", "contact_potential_eV": "The film's work function less the substrate's, on the bare faces that join.", "standard_errors": "Rough allowances for tied endings, a field in a slab, charge in r²SCAN's bands or a semimetal's gap on the k-mesh. They aren't statistical, and leave out the method's own error."}, "search": ["the learned potential PET-MAD, with D3's dispersion, relaxed 32 placings of 2 pairs of endings, and has a work of separation of 2.15 J/m² for this one", "V₃Sb ends, before relaxing and in one cell of its face, in V, V₂Sb at 1.2 Å, V at 2.4 Å", "Mg ends, before relaxing and in one cell of its face, in Mg, Mg at 2.6 Å"], "other_endings": ["in the same DFT with V₃Sb ending in V₂Sb, V at 1.2 Å, V₂Sb at 2.4 Å, which ranks 0.03 J/m² behind: contact potential −0.23 eV and work of separation 1.71 J/m², with a bare work function of 4.08 eV for V₃Sb and Mg–V nearest across (its joined cell's furthest atom, of Mg, moved 0.67 Å)", "another pair of endings ties with the first, in this ranking or in the potential's alone, so its values could have come first"], "bonding": "shortest distance across 2.61 Å (Mg–V, the film's atom first); contacts within 1.17 times their covalent radii and 0.7 Å of both atoms' shortest: Mg–V 27.8 per nm² at 2.61–3.43 Å, Mg–Sb 4.2 per nm² at 2.93–3.20 Å", "structure": {"cell_A": [[4.899, 9.797, 0.0], [-9.797, 9.797, 0.0], [0.0, 0.0, 38.4]], "symbols": "V V Sb V V V Sb V V V Sb V V V Sb V V V Sb V V V Sb V V V Sb V V V Sb V V V Sb V V V Sb V V V Sb V V V Sb V V V Sb V V V Sb V V V Sb V V V Sb V V V Sb V V V Sb V V V Sb V V V Sb V V V Sb V V V Sb V V V Sb V V V Sb V V V Sb V V V Sb V V V Sb V V V Sb V V V Sb V V V Sb V Mg Mg Mg Mg Mg Mg Mg Mg Mg Mg Mg Mg Mg Mg Mg Mg Mg Mg Mg Mg Mg Mg Mg Mg Mg Mg Mg Mg Mg Mg Mg Mg Mg Mg Mg Mg Mg Mg Mg Mg Mg Mg Mg Mg Mg Mg Mg Mg Mg Mg Mg Mg Mg Mg Mg Mg Mg Mg Mg Mg Mg Mg Mg Mg Mg Mg Mg Mg Mg Mg Mg Mg Mg Mg Mg Mg Mg Mg Mg Mg Mg Mg Mg Mg Mg", "substrate_atoms": 120, "positions_from_the_learned_potential_A": [[-3.72, 4.89, 7.93], [-1.19, 4.89, 7.93], [-2.46, 7.34, 7.53], [-4.9, 7.35, 8.88], [-2.45, 6.13, 10.12], [-2.45, 8.56, 10.11], [-0.0, 14.69, 10.26], [-4.9, 7.35, 11.39], [-3.67, 4.9, 12.62], [-1.22, 4.9, 12.62], [-2.45, 7.35, 12.62], [-4.9, 7.33, 13.81], [-2.46, 6.12, 15.04], [-2.45, 8.59, 15.02], [0.0, 14.69, 15.07], [-4.91, 7.35, 16.3], [-3.73, 4.91, 17.57], [-1.1, 4.93, 17.62], [-2.46, 7.38, 17.46], [-4.9, 7.41, 18.52], [-3.72, 9.79, 7.93], [-1.19, 9.79, 7.93], [-2.46, 12.24, 7.53], [-4.9, 12.25, 8.88], [-2.45, 11.03, 10.12], [-2.45, 13.46, 10.11], [-4.9, 9.8, 10.26], [-4.9, 12.24, 11.39], [-3.67, 9.8, 12.62], [-1.22, 9.8, 12.62], [-2.45, 12.25, 12.62], [-4.9, 12.25, 13.8], [-2.45, 11.03, 15.05], [-2.45, 13.47, 15.04], [-4.9, 9.79, 15.0], [-4.91, 12.24, 16.3], [-3.76, 9.83, 17.41], [-1.18, 9.83, 17.55], [-2.44, 12.28, 17.49], [-4.9, 12.27, 18.56], [-3.72, 14.68, 7.93], [-1.19, 14.69, 7.93], [-2.46, 17.14, 7.53], [-4.9, 17.15, 8.88], [-2.45, 15.93, 10.12], [-7.35, 8.56, 10.11], [-4.9, 14.69, 10.26], [-4.9, 17.14, 11.39], [-3.67, 14.7, 12.62], [-1.22, 14.7, 12.62], [-2.45, 17.14, 12.62], [-4.9, 17.16, 13.81], [-2.45, 15.92, 15.05], [-7.36, 8.56, 15.06], [-4.89, 14.69, 15.01], [-4.9, 17.13, 16.3], [-3.82, 14.68, 17.5], [-1.12, 14.7, 17.57], [-2.46, 17.1, 17.54], [-4.92, 17.29, 18.53], [-8.62, 9.79, 7.93], [-6.09, 9.79, 7.93], [-7.35, 12.24, 7.53], [-0.0, 2.45, 8.88], [-7.35, 11.03, 10.12], [-7.35, 13.46, 10.11], [4.9, 9.8, 10.26], [-0.0, 2.45, 11.39], [-8.57, 9.8, 12.62], [-6.12, 9.8, 12.62], [-7.35, 12.25, 12.62], [-0.0, 2.44, 13.83], [-7.35, 11.01, 15.04], [-7.35, 13.46, 15.06], [4.89, 9.8, 15.07], [0.0, 2.45, 16.34], [-8.64, 9.73, 17.56], [-6.02, 9.75, 17.42], [-7.35, 12.18, 17.52], [0.0, 2.76, 18.61], [1.18, 4.89, 7.93], [-6.09, 14.69, 7.93], [2.44, 7.34, 7.53], [-0.0, 7.35, 8.88], [2.45, 6.13, 10.12], [2.45, 8.56, 10.11], [-0.0, 4.9, 10.26], [-0.0, 7.35, 11.39], [1.22, 4.9, 12.62], [-6.12, 14.7, 12.62], [2.45, 7.35, 12.62], [0.0, 7.36, 13.81], [2.45, 6.11, 15.03], [2.45, 8.57, 15.04], [-0.01, 4.9, 15.06], [-0.01, 7.35, 16.3], [1.18, 4.85, 17.51], [-6.06, 14.64, 17.41], [2.44, 7.3, 17.47], [-0.01, 7.43, 18.5], [1.18, 9.79, 7.93], [3.71, 9.79, 7.93], [2.44, 12.24, 7.53], [-0.0, 12.25, 8.88], [2.45, 11.03, 10.12], [-2.45, 3.66, 10.11], [-0.0, 9.8, 10.26], [-0.0, 12.24, 11.39], [1.22, 9.8, 12.62], [3.67, 9.8, 12.62], [2.45, 12.25, 12.62], [0.0, 12.25, 13.82], [2.45, 11.02, 15.05], [-2.45, 3.67, 15.06], [0.01, 9.81, 15.07], [0.01, 12.25, 16.34], [1.09, 9.76, 17.62], [3.74, 9.75, 17.59], [-2.43, 2.44, 17.51], [0.03, 12.1, 18.59], [-3.95, 17.39, 30.87], [-7.12, 8.07, 28.25], [-3.95, 17.39, 25.65], [-7.18, 8.05, 23.34], [-3.78, 17.48, 20.93], [-0.2, 0.68, 30.87], [-8.27, 10.95, 28.25], [-0.21, 0.67, 25.65], [-8.26, 10.87, 22.93], [0.03, 0.43, 20.24], [-7.98, 12.78, 30.87], [-6.26, 13.25, 28.25], [-7.99, 12.78, 25.65], [-6.4, 13.28, 23.26], [-7.68, 12.79, 20.47], [-5.97, 15.09, 30.87], [-4.24, 15.56, 28.25], [-5.97, 15.08, 25.65], [-4.28, 15.43, 23.06], [-5.77, 15.08, 20.21], [-1.36, 3.56, 30.87], [0.37, 4.03, 28.25], [-1.36, 3.56, 25.65], [0.32, 4.0, 23.0], [-1.96, 3.8, 20.33], [0.66, 5.87, 30.87], [2.39, 6.34, 28.25], [0.66, 5.86, 25.65], [2.36, 6.29, 22.91], [0.51, 5.43, 20.29], [2.68, 8.17, 30.87], [-5.39, 18.44, 28.25], [2.68, 8.17, 25.65], [4.29, 8.64, 23.1], [2.52, 8.04, 20.3], [0.37, 13.94, 30.87], [-2.8, 4.61, 28.25], [0.37, 13.93, 25.65], [-2.81, 4.67, 23.05], [0.11, 14.44, 20.24], [-2.51, 6.44, 30.87], [-0.78, 6.91, 28.25], [-2.51, 6.44, 25.65], [-0.7, 6.96, 22.81], [-2.48, 6.71, 20.28], [-0.49, 8.75, 30.87], [1.23, 9.22, 28.25], [-0.49, 8.74, 25.65], [1.26, 9.26, 23.01], [-0.43, 9.43, 20.35], [1.53, 11.06, 30.87], [-1.65, 1.73, 28.25], [1.52, 11.05, 25.65], [-1.61, 1.74, 22.94], [2.1, 10.88, 20.18], [-5.68, 7.02, 30.87], [-3.95, 7.49, 28.25], [-5.68, 7.01, 25.65], [-3.78, 7.5, 23.18], [-5.66, 7.32, 21.06], [-3.66, 9.33, 30.87], [-1.94, 9.8, 28.25], [-3.66, 9.32, 25.65], [-1.9, 9.85, 23.0], [-3.77, 9.54, 20.25], [-1.64, 11.63, 30.87], [0.08, 12.1, 28.25], [-1.65, 11.62, 25.65], [0.21, 12.11, 22.42], [-2.06, 11.92, 20.4], [-6.83, 9.9, 30.87], [-5.1, 10.37, 28.25], [-6.83, 9.9, 25.65], [-5.12, 10.24, 23.1], [-6.7, 9.98, 20.16], [-4.81, 12.21, 30.87], [-3.09, 12.68, 28.25], [-4.82, 12.2, 25.65], [-2.95, 12.67, 23.25], [-4.81, 12.39, 21.18], [-2.8, 14.51, 30.87], [-1.07, 14.98, 28.25], [-2.8, 14.51, 25.65], [-1.06, 14.96, 23.08], [-2.83, 14.79, 20.21]], "relaxed_positions_A": [[-3.72, 4.89, 7.93], [-1.19, 4.89, 7.93], [-2.46, 7.34, 7.53], [-4.9, 7.35, 8.88], [-2.45, 6.13, 10.12], [-2.45, 8.56, 10.11], [-0.0, 14.69, 10.26], [-4.9, 7.35, 11.39], [-3.67, 4.9, 12.62], [-1.22, 4.9, 12.62], [-2.45, 7.35, 12.62], [-4.9, 7.33, 13.82], [-2.45, 6.14, 15.04], [-2.45, 8.57, 15.03], [-0.0, 14.7, 15.06], [-4.92, 7.36, 16.3], [-3.74, 4.93, 17.54], [-1.08, 4.96, 17.69], [-2.47, 7.4, 17.48], [-4.9, 7.29, 18.57], [-3.72, 9.79, 7.93], [-1.19, 9.79, 7.93], [-2.46, 12.24, 7.53], [-4.9, 12.25, 8.88], [-2.45, 11.03, 10.12], [-2.45, 13.46, 10.11], [-4.9, 9.8, 10.26], [-4.9, 12.24, 11.39], [-3.67, 9.8, 12.62], [-1.22, 9.8, 12.62], [-2.45, 12.25, 12.62], [-4.9, 12.24, 13.82], [-2.45, 11.04, 15.05], [-2.46, 13.46, 15.05], [-4.9, 9.79, 15.01], [-4.9, 12.22, 16.31], [-3.74, 9.87, 17.42], [-1.15, 9.83, 17.6], [-2.43, 12.29, 17.51], [-4.86, 12.31, 18.62], [-3.72, 14.68, 7.93], [-1.19, 14.69, 7.93], [-2.46, 17.14, 7.53], [-4.9, 17.15, 8.88], [-2.45, 15.93, 10.12], [-7.35, 8.56, 10.11], [-4.9, 14.69, 10.26], [-4.9, 17.14, 11.39], [-3.67, 14.7, 12.62], [-1.22, 14.7, 12.62], [-2.45, 17.14, 12.62], [-4.9, 17.16, 13.83], [-2.45, 15.94, 15.06], [-7.36, 8.54, 15.08], [-4.9, 14.68, 15.02], [-4.9, 17.11, 16.3], [-3.83, 14.68, 17.5], [-1.1, 14.69, 17.57], [-2.46, 17.08, 17.58], [-4.92, 17.37, 18.57], [-8.62, 9.79, 7.93], [-6.09, 9.79, 7.93], [-7.35, 12.24, 7.53], [-0.0, 2.45, 8.88], [-7.35, 11.03, 10.12], [-7.35, 13.46, 10.11], [4.9, 9.8, 10.26], [-0.0, 2.45, 11.39], [-8.57, 9.8, 12.62], [-6.12, 9.8, 12.62], [-7.35, 12.25, 12.62], [-0.0, 2.45, 13.84], [-7.34, 11.02, 15.05], [-7.36, 13.44, 15.07], [4.9, 9.79, 15.08], [0.03, 2.43, 16.35], [-8.64, 9.72, 17.57], [-5.99, 9.68, 17.46], [-7.32, 12.13, 17.55], [0.04, 2.83, 18.64], [1.18, 4.89, 7.93], [-6.09, 14.69, 7.93], [2.44, 7.34, 7.53], [-0.0, 7.35, 8.88], [2.45, 6.13, 10.12], [2.45, 8.56, 10.11], [-0.0, 4.9, 10.26], [-0.0, 7.35, 11.39], [1.22, 4.9, 12.62], [-6.12, 14.7, 12.62], [2.45, 7.35, 12.62], [-0.0, 7.36, 13.83], [2.45, 6.13, 15.04], [2.45, 8.56, 15.05], [-0.02, 4.89, 15.08], [0.0, 7.35, 16.28], [1.19, 4.84, 17.52], [-6.05, 14.63, 17.45], [2.44, 7.29, 17.51], [-0.02, 7.49, 18.51], [1.18, 9.79, 7.93], [3.71, 9.79, 7.93], [2.44, 12.24, 7.53], [-0.0, 12.25, 8.88], [2.45, 11.03, 10.12], [-2.45, 3.66, 10.11], [-0.0, 9.8, 10.26], [-0.0, 12.24, 11.39], [1.22, 9.8, 12.62], [3.67, 9.8, 12.62], [2.45, 12.25, 12.62], [0.01, 12.24, 13.84], [2.46, 11.04, 15.07], [-2.46, 3.66, 15.06], [0.01, 9.81, 15.09], [0.03, 12.29, 16.33], [1.12, 9.8, 17.65], [3.74, 9.74, 17.59], [-2.41, 2.47, 17.56], [0.04, 12.08, 18.61], [-3.92, 17.52, 30.95], [-7.09, 8.19, 28.34], [-3.92, 17.51, 25.74], [-7.15, 8.2, 23.39], [-3.81, 17.54, 21.0], [-0.17, 0.8, 30.95], [-8.24, 11.07, 28.34], [-0.18, 0.8, 25.74], [-8.24, 11.01, 23.0], [-0.01, 0.52, 20.29], [-7.95, 12.91, 30.95], [-6.23, 13.37, 28.34], [-7.96, 12.9, 25.74], [-6.35, 13.41, 23.33], [-7.66, 12.88, 20.51], [-5.94, 15.21, 30.95], [-4.21, 15.68, 28.34], [-5.94, 15.2, 25.74], [-4.21, 15.57, 23.16], [-5.73, 15.16, 20.28], [-1.33, 3.69, 30.95], [0.4, 4.15, 28.34], [-1.33, 3.68, 25.74], [0.36, 4.12, 23.1], [-1.88, 3.8, 20.42], [0.69, 5.99, 30.95], [2.42, 6.46, 28.34], [0.69, 5.98, 25.74], [2.4, 6.42, 22.99], [0.54, 5.53, 20.33], [2.71, 8.3, 30.95], [-5.36, 18.56, 28.34], [2.71, 8.29, 25.74], [4.33, 8.77, 23.19], [2.54, 8.08, 20.34], [0.4, 14.06, 30.95], [-2.77, 4.73, 28.34], [0.4, 14.05, 25.74], [-2.79, 4.78, 23.12], [0.16, 14.44, 20.25], [-2.48, 6.57, 30.95], [-0.75, 7.04, 28.34], [-2.48, 6.56, 25.74], [-0.69, 7.07, 22.92], [-2.45, 6.77, 20.34], [-0.46, 8.87, 30.95], [1.27, 9.34, 28.34], [-0.46, 8.86, 25.74], [1.29, 9.37, 23.11], [-0.43, 9.4, 20.44], [1.56, 11.18, 30.95], [-1.62, 1.85, 28.34], [1.55, 11.17, 25.74], [-1.58, 1.86, 23.01], [2.06, 10.93, 20.23], [-5.65, 7.14, 30.95], [-3.92, 7.61, 28.34], [-5.65, 7.14, 25.74], [-3.78, 7.62, 23.23], [-5.68, 7.33, 21.12], [-3.63, 9.45, 30.95], [-1.9, 9.92, 28.34], [-3.63, 9.44, 25.74], [-1.89, 9.97, 23.08], [-3.85, 9.54, 20.27], [-1.61, 11.75, 30.95], [0.11, 12.22, 28.34], [-1.62, 11.75, 25.74], [0.21, 12.21, 22.45], [-2.08, 11.91, 20.41], [-6.8, 10.02, 30.95], [-5.07, 10.49, 28.34], [-6.8, 10.02, 25.74], [-5.09, 10.37, 23.21], [-6.77, 10.04, 20.2], [-4.78, 12.33, 30.95], [-3.06, 12.8, 28.34], [-4.79, 12.32, 25.74], [-2.94, 12.8, 23.29], [-4.83, 12.42, 21.23], [-2.77, 14.63, 30.95], [-1.04, 15.1, 28.34], [-2.77, 14.63, 25.74], [-1.02, 15.07, 23.19], [-2.79, 14.82, 20.25]], "largest_force_eV_per_A": 0.065}, "run_times": ["structure search with the learned potential PET-MAD and D3 (205 atoms): 598 s on 16 vCPUs (AMD EPYC).", "r²SCAN+rVV10 relaxation of a slab in our DFT code, 5 runs (85 to 205 atoms): 34 to 1,825 s each on 16 vCPUs (AMD EPYC, Intel Xeon).", "r²SCAN+rVV10 single point of a slab in our DFT code, 2 runs (205 atoms): 376 to 587 s each on 60 vCPUs (Intel Xeon).", "r²SCAN+rVV10 single point of a slab in our DFT code, 3 runs (85 to 120 atoms): 104 to 353 s each on 16 vCPUs (AMD EPYC)."]}